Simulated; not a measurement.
{"film": "amorphous In–Ga–Zn oxide (In:Ga:Zn = 2:1:2)", "defect": "an oxygen vacancy", "method": "Plane-wave PAW DFT in VASP 6.6.1, with the potentials In_d, Ga_d_GW, Zn, O and H, at 450 eV, in a periodic amorphous cell of about 72 metal atoms, made self-consistent at the one k-point (¼, ¼, ¼). Each run begins with a rough one in PBEsol, which in a charged cell gives a BRMIX warning, as it starts from neutral atoms. Every run is a single point at a structure that r²SCAN relaxed in our DFT code, in a cell that a learned potential had quenched. A defect's structure is a minimum from a search about one site. It needn't be the lowest there, nor its charge the stable one. The cell has one defect for about 100 O, and a uniform background cancels any charge. Its O are matched to the perfect film's by the least movement, which also names any vacant site, and a distance from the defect is from the nearest of that site and its H. r²SCAN and LAK are meta-GGAs, and HSE06 is a screened hybrid. A shift is a core electron's binding energy, as XPS sees it, less its element's mean in the perfect cell. An initial-state shift has no hole, and is that of the depth of r²SCAN's 1s level, for the metals too. A shift with the hole comes from the cost in total energy of taking an electron from one atom's O 1s, In 3d, Ga 2p or Zn 2p shell and out of the cell, while the valence electrons relax, without spin, and the atoms and the other core electrons are held. That cost less the 1s level's depth is set against its mean over eight O, or two atoms of that metal, drawn at random from the perfect cell, and the difference is added to the initial-state shift. A defect's cell is aligned with the perfect one on the levels of the half of the atoms that lie furthest from the defect. The atoms described are any hydroxyl's O, the nearest metal to any H on metal and, where electrons are trapped, the nearby metal or pair of metals whose spheres gain most s electrons in r²SCAN. Beside an H, those must also match the metals that hold the electrons in our DFT code. If that leaves no O or no metal, the most changed one is added, which is that within 4 Å whose 1s level the defect moves most, up or down. In, Ga and Zn count as bonded to O within 2.65, 2.35 and 2.5 Å, and to H within 2.45, 2.2 and 2.25, and H to O within 1.3.", "film's_making": "The film is modelled by 7 cubic, periodic and stoichiometric cells of 161 atoms, with no surface and no hydrogen of their own. A learned potential cooled each from a melt, at 10 K/ps from 1,900 to 700 K, at no pressure. 1 more of this film's cells was dropped for beginning to crystallise. r²SCAN relaxed the cells to zero pressure, though a cube keeps a shear stress of about 1 GPa, and aged them: it put a vacancy (neutral, and +2) or a proton at each O, or a hydride beside each metal atom, relaxed, undid that and relaxed again, and kept any form that was over 0.04 eV lower with no O–O or metal–metal bond. A wider search can still find lower ones. A sputtered or ALD film isn't made so, and its structure may differ.", "known_errors": "An initial-state shift can have the wrong sign beside a defect: in our first 450 or so defects, r²SCAN's hole added 0.4 to 1.0 eV at a hydroxyl, and took 0.3 to 1.0 eV from a metal with trapped electrons, 0.2 ± 0.1 from a hydride's metal and 0.1 ± 0.2 from an O beside a vacancy. Beside a charged defect that was alone, with no free carriers, the shifts would be roughly 0.2 eV higher for each positive charge and lower for each negative one, which can be 100% of them, and that isn't added. The few drawn atoms leave the zero of the shifts with a hole unsure by about 0.04 eV, or 8% of a shift of 0.5 eV. In five defects' cells, a cutoff of 600 eV or four k-points moved r²SCAN's shifts by at most 0.01 eV, or 2% of their mean size. Between gases, such shifts were within about 5% of those of PySCF with all electrons, though each metal had only two or three gases. No larger cell was tried, and no second code has repeated a film.", "lab_check": "Against hydroxyls' measured O 1s shifts in eight crystalline hydroxides and oxyhydroxides, r²SCAN's were 14% (0.16 eV) off on average, mostly too small, which passes our bar of 25%. LAK's and HSE06's were 12% off. In amorphous InGaZnO₄, ZnGa₂O₄ and ZnAl₂O₄, seven separations of O 1s from a metal's line, less the same in that metal's own oxide, were 92% (0.23 eV) off in r²SCAN, which misses that bar, though the sources themselves scatter by 0.1 to 0.3 eV. The shifts of metal–metal bonds in GaSe and InSe had the right sign and were 33% too small, but are too few for a test. No shift at a vacancy or a hydride was checked.", "series": "XPS shifts: oxygen vacancies in amorphous In–Ga–Zn oxide (In:Ga:Zn = 2:1:2)", "cell": {"name": "cell 1, site 73", "atoms_with_no_defect": "In28 Ga14 Zn28 O91", "side_Å": 12.74, "film's_density_g/cm³": 6.03}, "charge": "+2", "metals_about_the_vacant_site_in_the_perfect_film": "GaZn3", "atoms_within_4_Å_of_the_defect_or_described_below,_by_their_numbers_in_this_cell,_xyz_in_Å": "the vacant site: 0.00 0.00 0.00; Ga 37: -1.06 -1.39 0.47; O 120: -0.32 -1.52 -1.20; Zn 58: 0.57 0.04 -1.93; O 131: -1.44 0.13 1.47; Zn 68: 1.72 0.86 1.06; O 124: 2.12 0.32 -0.81; Zn 54: -0.70 2.61 -0.35; O 106: 0.71 2.53 0.96; O 101: -0.36 1.73 -2.17; O 117: -0.23 -2.61 1.52; O 149: -2.57 1.94 -0.44; O 102: -2.80 -1.85 -0.05; O 72: 2.56 -0.09 2.58; In 23: -0.97 0.35 3.50; In 14: -3.48 0.56 1.01; O 91: 0.92 -0.77 -3.69; In 2: 0.52 -3.54 -1.51; In 18: -2.53 1.63 -2.53; In 21: 3.60 -1.11 -1.28", "atoms": [{"line": "O 1s of atom 124", "is": "the most changed O within 4 Å", "neighbours_(and_how_many_O_each_metal_has)": "Zn at 1.93 Å (4 O), Zn at 1.98 Å (4 O), Zn at 2.00 Å (4 O), In at 2.11 Å (5 O)", "from_the_defect_Å": 2.29, "in_the_perfect_film": "Zn at 1.92 Å (4 O), Zn at 2.01 Å (5 O), In at 2.06 Å (4 O), Zn at 2.07 Å (5 O)", "moved_from_there_Å": 0.33, "initial-state_shift_in_r²SCAN_eV": 0.38, "of_which_the_change_from_the_perfect_film_eV": 0.7, "shift_with_the_hole_eV": {"r²SCAN": 0.35, "LAK": 0.33, "HSE06": 0.36}}, {"line": "Zn 2p of atom 68", "is": "the most changed metal within 4 Å", "neighbours": "O at 1.97, 1.97, 1.98 and 2.16 Å; nearest metal Ga at 2.69 Å", "from_the_defect_Å": 2.2, "in_the_perfect_film": "O at 2.01, 2.04, 2.07, 2.12 and 2.27 Å; nearest metal Ga at 2.78 Å", "moved_from_there_Å": 0.3, "initial-state_shift_in_r²SCAN_eV": 0.58, "of_which_the_change_from_the_perfect_film_eV": 0.57, "shift_with_the_hole_eV": {"r²SCAN": 0.49, "LAK": 0.5, "HSE06": 0.52}}], "other_atoms_within_4_Å": {"columns": "the atom (and its neighbours), its distance from the defect in Å, its initial-state shift in r²SCAN, and the change in that from the perfect film, in eV", "rows": ["Ga 37 (4 O) 1.81 0.00 0.30", "O 120 (InGaZn, was In2GaZn) 1.97 0.01 0.40", "Zn 58 (4 O, was 5 O) 2.02 -0.22 0.14", "O 131 (In2Ga) 2.06 0.63 0.69", "Zn 54 (4 O) 2.73 0.34 0.26", "O 106 (In2Zn2) 2.80 0.34 0.41", "O 101 (In2Zn2) 2.80 0.27 0.21", "O 117 (Ga2Zn) 3.03 -0.05 0.04", "O 149 (In2Zn2) 3.25 0.47 -0.01", "O 102 (Ga2Zn) 3.35 0.14 0.03", "O 72 (InGaZn2) 3.63 0.16 0.12", "In 23 (4 O) 3.65 0.37 0.29", "In 14 (5 O) 3.67 0.51 0.21", "O 91 (In3Zn) 3.88 0.32 0.21", "In 2 (5 O) 3.89 -0.30 0.16", "In 18 (5 O) 3.93 -0.11 -0.15", "In 21 (5 O, was 4 O) 3.98 0.21 0.16"]}, "initial-state_shifts_in_r²SCAN_of_the_cell's_90_O": {"mean_change_from_the_perfect_film_of_the_10_within_4_Å_eV": 0.28, "greatest_eV": {"here": 1.16, "at_the_same_sites_in_the_perfect_film": 1.14}, "number_over_+0.8_eV": {"here": 2, "at_the_same_sites_in_the_perfect_film": 1}}, "rough_addition_to_the_shifts_beside_the_defect_if_it_were_alone,_with_no_background_or_free_carriers,_as_a_point_charge_in_the_film's_calculated_static_permittivity_eV": 0.4, "mean_seconds_for_one_hole_on_16_vCPUs,_with_the_last_two_starting_from_r²SCAN's_orbitals": {"the start in PBEsol": 196, "r²SCAN": 276, "LAK": 356, "HSE06": 2112}, "run_times": ["r²SCAN ground state, with core levels and field gradients, in VASP, 2 runs (160 to 161 atoms): 555 to 859 s each on 16 vCPUs (AMD EPYC, Intel Xeon).", "single points with a core hole in r²SCAN, then LAK, then HSE06, in VASP, 2 runs (160 atoms): 2,792 to 3,094 s each on 16 vCPUs (AMD EPYC, Intel Xeon).", "LAK ground state, with core levels and field gradients, in VASP (160 atoms): 664 s on 16 vCPUs (AMD EPYC).", "HSE06 ground state, with core levels and field gradients, in VASP (160 atoms): 4,352 s on 16 vCPUs (Intel Xeon)."]}